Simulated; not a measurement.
{"formula": "Pd5Cu2Sn", "space_group": "I4/mmm", "property": "Bader charges", "method": {"name": "r²SCAN, with Bader's analysis of the density", "program": "our DFT code", "known_error": "In our tests on over 100 crystals, our DFT code's and VASP's mean charges of an element differed by 0.01 e in the median, and by about 0.3 e at most, in perchlorates, where our DFT code's match a calculation with all the electrons."}, "notes": ["Sites are numbered by element in the order of the structure's list, and are given only where an element's atoms differ by 0.05 e or more.", "A Bader charge is not an oxidation state: in a salt it's usually smaller, and in an alloy it also counts how the atoms share the space.", "Our own script averages the atoms' charges, and gives any maximum of the density on a bond between two like atoms of a non-metal or metalloid to those atoms.", "Electrons between the atoms, as in an electride, count as an atom's unless the density has a maximum there.", "The values leave out spin–orbit coupling."], "values": {"mean_charges_e": {"Pd": -0.27, "Cu": 0.24, "Sn": 0.85}, "charges_of_unlike_sites_e": {"Pd1": -0.17, "Pd2": -0.29}, "mean_basin_volumes_Å3": {"Pd": 16.0, "Cu": 11.9, "Sn": 14.8}}, "structure": {"cell": {"a": 6.363, "c": 5.864}, "sites": [["Pd", "2a", 0, 0, 0], ["Pd", "8f", 0.25, 0.25, 0.25], ["Cu", "4c", 0, 0.5, 0], ["Sn", "2b", 0, 0, 0.5]], "relaxed_in": "r²SCAN", "starting_structure": "a calculated one from the Alexandria database"}, "ground_state": {"method": "r²SCAN", "program": "our DFT code", "energy_above_hull_meV_per_atom": 67, "magnetic_order": "none"}, "run_times": {"this_property": ["Our DFT code, r²SCAN single point with Bader charges (8 atoms, 9×9×9 k-mesh): 24 s on 4 vCPUs (AMD EPYC)."]}}